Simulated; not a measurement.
{"formula": "RaCeCuS3", "space_group": "Cmcm", "property": "orbital make-up of the electronic states", "method": {"name": "r²SCAN+rVV10, with Löwdin's projections of the states", "program": "our DFT code", "known_error": "In our tests on 61 crystals, our DFT code and VASP agreed within 0.05 eV on a centre and 1 point on a share nine times in ten, but another choice of orbitals often changes a share by 10 to 60% of itself, and typically moves a centre by 0.1 eV, or by 0.3 for an early metal's d and 0.7 for a metal's p."}, "notes": ["Our DFT code projects the states on free atoms' orbitals, made orthogonal by Löwdin's method, and our own script averages over energy, so counts and shares are approximate.", "A shell's centre is the mean energy of the middle 80% of its filled states, over all its element's atoms, and its marks are the means around their 10% and 90% points. Its count includes its share of the bonds, so a formally empty shell has one too.", "Energies are from the valence-band top, and states are counted down to −12 eV, or −17 for Ce 5d and S 3p. A shell may have gaps between its marks, so its centre is a mean and needn't be a level. Weight in a distant band can pull a mark far out, and the centre too.", "The shares of the highest filled and the lowest empty state are means over any states that are degenerate with them. Those within 0.3 eV can differ, since a flatter band nearby can outweigh that state.", "The rest of the states lies in shells that aren't named, such as most elements' outer s, or in no orbital, as between the atoms. Most metals' empty p shells aren't projected on, so their neighbours' counts and shares take in part of that weight.", "The empty d shell of Ra is projected on for the shares, and not for the counts.", "The d shells of Ra and Ce are wide enough to take in part of the neighbours' states, so their weight in the filled states can be too high.", "These states are calculated without spin–orbit coupling, which would split Ce 4f.", "The remaining notes are on the crystal's structure and ground state.", "Nearly all the compounds of Ra from which the hull is built are copies of like elements' compounds, so a missing competing phase is likelier than usual.", "r²SCAN leaves the 4f electron of trivalent Ce at the Fermi level, which can make an insulator a metal. A partly filled 4f shell has several states in r²SCAN, and a calculation can end in one that is up to 0.1 eV per atom above the lowest.", "Beside the open 4f shell of trivalent Ce, Eu or Yb, the gap in r²SCAN+rVV10 usually opens at the 4f levels, and was 4 to 8 times too narrow in our tests on five oxides.", "r²SCAN+rVV10 can choose the wrong magnetic order, or give one to a crystal that really has none."], "caution": "The crystal's structure or ground state is in some doubt; see the notes after the results.", "structure": {"cell": {"a": 4.143, "b": 13.718, "c": 10.631}, "sites": [["Ra", "4c", 0, 0.2581, 0.25], ["Ce", "4a", 0, 0, 0], ["Cu", "4c", 0, 0.5351, 0.25], ["S", "4c", 0, 0.939, 0.25], ["S", "8f", 0, 0.3671, 0.5702]], "relaxed_in": "r²SCAN+rVV10", "starting_structure": "a guess, made by putting other elements into another crystal's structure, with its cell estimated from like compounds, by learned potentials and a fit to DFT's volumes"}, "values": {"filled_shells": {"Ce 5d": {"electrons_per_atom": 1.9, "centre_eV": null, "lower_mark_eV": null, "upper_mark_eV": -2.2}, "Ce 4f": {"electrons_per_atom": 1.3, "centre_eV": -0.31, "lower_mark_eV": -2.7, "upper_mark_eV": 0.0}, "Cu 3d": {"electrons_per_atom": 9.7, "centre_eV": -2.84, "lower_mark_eV": -4.3, "upper_mark_eV": -1.7}, "S 3p": {"electrons_per_atom": 4.9, "centre_eV": -3.76, "lower_mark_eV": -5.2, "upper_mark_eV": -2.0}}, "shares_within_0.3_eV_of_the_valence_band_top_percent": {"Ce 4f": 98, "Cu 3d": 1}, "shares_within_0.3_eV_of_the_conduction_band_bottom_percent": {"Ce 5d": 45, "Ra 6d": 36, "Ce 4f": 5, "S 3p": 5, "Cu 3d": 4, "the rest": 6}, "shares_of_the_highest_filled_state_percent": {"Ce 4f": 99, "Cu 3d": 1}, "shares_of_the_lowest_empty_state_percent": {"Ce 5d": 45, "Ra 6d": 39, "Cu 3d": 6, "S 3p": 4, "the rest": 6}}, "ground_state": {"method": "r²SCAN+rVV10", "program": "our DFT code", "energy_above_hull_meV_per_atom": 0, "magnetic_order": "antiferromagnetic", "kind_of_order_is_decided_in_this_method": false}, "notes_on_the_results": {"notes": ["Part of Ce 5d lies far down, among the s bands, which pull its lower mark down to −13.4 eV, and can pull its centre too, which comes out at −5.01 eV, so neither is given as a value.", "The remaining notes are on the crystal's structure and ground state.", "The magnetic order is undecided, since the lowest states are too close to rank with confidence.", "The gap depends on the order: in r²SCAN+rVV10 and on the same k-points, another state, with a net moment of 1.0 μB per formula unit, has a gap that is 0.08 eV narrower.", "The ground state's band edges weren't searched for again with spin–orbit coupling, so its gap with that may be too wide."]}, "run_times": {"this_property": ["Our DFT code, r²SCAN+rVV10 single point with density of states, 2 runs (24 atoms, 60 k-points, 336-point k-mesh for the density of states, spin-polarised): 5.0 to 5.6 min each on 16 vCPUs (Intel Xeon).", "Of these, the runs added for the analysis of the shells (methods run: r²SCAN+rVV10) used 80 vCPU-minutes.", "Of these, the runs added for the analysis of the band edges (methods run: r²SCAN+rVV10) used 90 vCPU-minutes.", "A calculation may also rest on runs that weren't added for it."]}}